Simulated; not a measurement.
{"formula": "Mg2Co3Zn", "space_group": "R-3m", "property": "relaxed structure and formation energy", "method": {"name": "r²SCAN", "program": "dft", "known_error": "On magnetic metals in our tests, it missed measured formation enthalpies by 0.08 eV per atom and volumes by 2% on average. Its competing phases and elements may have used any of our builds. Put on one zero, their energies agreed within 0.13 meV per atom in nine of ten, but about one magnetic run in fifty ended in another state."}, "notes": ["A learned potential took the relaxation's first steps, and DFT finished it. No distortion of lower symmetry was looked for, except any that an order of spins or orbitals brings, so the crystal may be unstable against one.", "The hull is built from a list of measured and predicted phases of these elements, in the same method. Most of those were relaxed by a learned potential and then loosely by DFT, which in a few left the potential's cell as it was.", "In our tests the cohesive energies of 22 transition metals missed by 0.4 eV per atom on average, and a compound carries its elements' errors in proportion.", "The states at the Fermi level are averaged over about 0.1 eV.", "The formation energy is relative to hcp Mg, ferromagnetic fcc Co (lower in r²SCAN than its usual form) and hcp Zn.", "Our list of phases has no other structure of this formula, so none was compared.", "r²SCAN puts the magnetic metals Cr, Fe and Co too low in energy beside many of their compounds, so one that has been made can seem unstable, most of all where that element is among its competing phases. In our tests, the formation energies of CoSb, Co₂P, Zr₂Co, HfCo₂, FeGe, FeSi and Cr₃Si lay about 0.1 to 0.2 eV per atom above measured ones, but those of Pt's alloys with Cr or Fe (CrPt₃, FePt, FePt₃ and Fe₃Pt) lay about as far below.", "r²SCAN can give a metal moments that are too large, or that the real one lacks, and can choose the wrong order."], "structure": {"cell": {"a": 4.837, "c": 12.286}, "sites": [["Mg", "6c", 0, 0, 0.3792], ["Co", "9d", 0.5, 0, 0.5], ["Zn", "3a", 0, 0, 0]], "relaxed_in": "r²SCAN", "before_relaxation": {"source": "a calculated one from the Alexandria database", "space_group": "R-3m", "cell": {"a": 4.864, "c": 12.298}, "sites": [["Mg", "6c", 0, 0, 0.3798], ["Co", "9d", 0.5, 0, 0.5], ["Zn", "3a", 0, 0, 0]]}}, "values": {"formation_energy_eV_per_atom": -0.045, "energy_above_hull_meV_per_atom": 0, "cohesive_energy_eV_per_atom": 3.22, "band_gap_eV": 0.0, "states_at_fermi_level_per_eV_per_atom": 0.53, "unenhanced_sommerfeld_coefficient_mJ_per_K2_per_mol_of_atoms": 1.24, "density_g_per_cm3": 5.82, "volume_Å3_per_atom": 13.83, "magnetic_order": "ferromagnetic", "kind_of_order_is_decided_in_this_method": true, "net_moment_μB_per_formula_unit": 4.18, "dimensions_of_bonding": 3, "is_polar": false, "nearest_neighbours_Å": {"Co–Co": 2.42, "Co–Zn": 2.48, "Mg–Co": 2.84}, "neighbours": {"Mg": "9 Co (6 at 2.84 and 3 at 2.96 Å), 3 Zn at 2.85 Å and 4 Mg (1 at 2.97 and 3 at 3.01 Å)", "Co": "4 Co at 2.42 Å, 2 Zn at 2.48 Å and 6 Mg (4 at 2.84 and 2 at 2.96 Å) [icosahedron]", "Zn": "6 Co at 2.48 Å and 6 Mg at 2.85 Å [icosahedron]"}, "lowest_mixture_of_other_formulas": [{"formula": "MgCoZn", "space_group": "Imma", "share_of_atoms": 0.5, "formation_energy_eV_per_atom": -0.087, "structure_is_from": "the Materials Project"}, {"formula": "Co", "share_of_atoms": 0.333}, {"formula": "Mg", "share_of_atoms": 0.167}], "energy_above_that_mixture_meV_per_atom": -2}, "run_times": {"relaxation_and_ground_state": ["The learned potential PET-OMat, first guess at the structure, which DFT may not use (6 atoms): 8 s on 4 vCPUs (AMD EPYC).", "r²SCAN single point, 7 runs: from 9 s (6 atoms, 5×5×5 k-mesh, spin-polarised) to 23 s (6 atoms, 1,200 k-points, spin-polarised) on 4 vCPUs, summing to 1.8 min.", "r²SCAN single point, 9 runs (spin-polarised): from 10 s (24 atoms, 128 k-points, light settings) to 25 s (24 atoms, 300 k-points) on 16 vCPUs (AMD EPYC), summing to 2.3 min.", "r²SCAN relaxation, 6 runs (spin-polarised): from 9 s (6 atoms, 448 k-points, 5 steps) to 22 s (12 atoms, 256 k-points, 6 steps) on 16 vCPUs (AMD EPYC), summing to 83 s.", "r²SCAN single point with band energies (6 atoms, 1,200 k-points, bands at 288 k-points, spin-polarised): 16 s on 16 vCPUs (AMD EPYC).", "Together these used 71 vCPU-minutes."]}}